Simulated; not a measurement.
{"formula": "AuCrTe4", "space_group": "P2/m", "property": "core-level shift in X-ray photoemission", "of": {"line": "Cr 2p", "reference": "chromium, in space group 229"}, "method": {"name": "r²SCAN without spin–orbit coupling, with a core electron lifted to the Fermi level on one atom in a supercell of 48 atoms, and the valence electrons relaxed (ΔSCF). Our own script subtracts the reference crystal's result", "program": "VASP 6.6.1", "known_error": "Our only tests on magnets were ten lines of Fe, Co, Ni, NiO, Co₃Sn₂S₂, CuBi₂O₄ and VN (to which r²SCAN gives moments), of which divalent Cu's lay 1.5 eV below the measured one, and the others from 0.7 below to 0.4 above, while in ionic oxides without moments most lines were about 1 eV too high."}, "notes": ["A positive shift is a higher binding energy than the reference's. The initial-state part is from the level's depth in the ground state, and the screening part is positive where the hole is screened less well than in the reference. Satellites, vibrations and surfaces are left out.", "The level's depth is from the crystal's own cell, and the screening part from two runs of the supercell with the same settings, with the hole and without. There the hole's atom is a species of its own, and the others may have softer PAW files.", "The reference was calculated at its measured structure.", "The remaining notes are on the crystal's structure and ground state.", "r²SCAN+rVV10 can give a metal moments that are too large, or that the real one lacks, and can choose the wrong order."], "caution": "The crystal's structure or ground state is in some doubt; see the notes after the results.", "values": {"binding_energy_from_the_fermi_level_eV": 573.82, "binding_energy_shift_eV": -0.44, "initial_state_part_eV": -0.68, "screening_part_eV": 0.24, "counted_from": "the Fermi level", "reference_counted_from": "the Fermi level"}, "structure": {"cell": {"a": 5.534, "b": 4.027, "c": 7.456, "beta": 91.05}, "sites": [["Au", "1a", 0, 0, 0], ["Cr", "1f", 0, 0.5, 0.5], ["Te", "2m", 0.2974, 0, 0.3801], ["Te", "2n", 0.2231, 0.5, 0.8299]], "relaxed_in": "r²SCAN+rVV10", "starting_structure": "a calculated one from the Materials Project"}, "ground_state": {"method": "r²SCAN+rVV10", "program": "our DFT code", "energy_above_hull_meV_per_atom": 0, "magnetic_order": "antiferromagnetic"}, "notes_on_the_results": {"notes": ["The spins were started in the crystal's antiferromagnetic order. The reference, chromium, is calculated with no moments allowed, so any shift includes what the moments themselves do. The calculated moment on Cr, if it is real, would split the line into a multiplet. That is left out, since the level is averaged over both spins, so a spectrum's tallest peak may lie elsewhere. The hole changes its atom's valence moment from 3.1 to 4.0 μB. A real line then has satellites, and this is the energy of its best screened part.", "The remaining notes are on the crystal's structure and ground state.", "The ground state's bands, in r²SCAN+rVV10, touch or overlap only slightly, and that functional can close a real gap.", "Spin–orbit coupling takes the ground state's density of states at the Fermi level from 0.07 to 0.09 per eV per atom."]}, "run_times": {"this_property": ["VASP, r²SCAN ground state with its core levels, 2 runs: 15 s (1 atom, 26×26×26 k-mesh) and 9.2 min (12 atoms, 294 k-points, spin-polarised) on 16 vCPUs (Intel Xeon).", "VASP, r²SCAN ΔSCF core-level binding energy from a ground state and a core-hole run, 2 runs: 8.5 min (32 atoms, 4×4×4 k-mesh) and 2.5 h (48 atoms, 24 k-points, spin-polarised) on 16 vCPUs (AMD EPYC).", "Together these used 45 vCPU-hours.", "Its runs, timed or not, include those on its reference."]}}